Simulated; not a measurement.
{"series": "Ions by the loss of X from Sc(NEtMe)2X, in the gas", "what_changes": "the ligand X", "about": "These values are gathered from the members' own records, and the series may have further members that aren't given here. A pair of members is compared in the methods that have both. The methods disagree on it if two put it in opposite orders, each by more than any stated margin, and it's otherwise too close to tell if one is within that margin. Signs are counted likewise. A percentage is null where the mean size is within the margin. Agreement between methods doesn't show that they're right.", "quantities": [{"quantity": "the threshold at 0 K of dissociative attachment, with the electron on what is lost, in eV", "methods_and_checks": ["A threshold is the least energy that an electron has to bring for the parts at rest, with no barrier or resonance calculated, and a negative one means that the step gives out energy. Single points in PySCF, in a triple-zeta basis with diffuse functions (quadruple zeta for CCSD(T)), on ωB97X-D3(BJ) structures, with a shared spin–orbit shift and, unless the value is vertical, zero-point energy. A member may never have been made. Each ion has the lowest form that any start reached. Other isomers weren't searched for, and may lie lower. Thresholds of attachment aren't checked against measurements."], "members": [{"member": "e⁻ + ScH(NEtMe)2 → Sc(NEtMe)2 + H⁻ (X = H)", "ωB97M-V": 2.48, "PBE0-D3(BJ)": 2.43, "r²SCAN-D4": 2.39, "B2GP-PLYP-D3(BJ)": 2.59}, {"member": "e⁻ + Sc(NH2)(NEtMe)2 → Sc(NEtMe)2 + NH2⁻ (X = NH2, amido)", "ωB97M-V": 3.71, "PBE0-D3(BJ)": 3.63, "r²SCAN-D4": 3.6, "B2GP-PLYP-D3(BJ)": 3.68}, {"member": "e⁻ + Sc(NEtMe)2(OH) → Sc(NEtMe)2 + OH⁻ (X = OH, hydroxo)", "ωB97M-V": 3.88, "PBE0-D3(BJ)": 3.77, "r²SCAN-D4": 3.78, "B2GP-PLYP-D3(BJ)": 3.83}], "agreement": {"margin": 0.05, "all methods": {"on_each_member's_sign": {"agree": 3, "disagree": 0}, "on_each_pair's_order": {"agree": 3, "disagree": 0}}, "PBE0-D3(BJ) against ωB97M-V": {"on_each_member's_sign": {"agree": 3, "disagree": 0}, "on_each_pair's_order": {"agree": 3, "disagree": 0}, "mean_difference": -0.08, "mean_absolute_difference_as_percent_of_the_mean_size": 2.4, "mean_absolute_difference_in_changes_between_members_as_percent_of_their_mean_size": 4.3}, "r²SCAN-D4 against ωB97M-V": {"on_each_member's_sign": {"agree": 3, "disagree": 0}, "on_each_pair's_order": {"agree": 3, "disagree": 0}, "mean_difference": -0.1, "mean_absolute_difference_as_percent_of_the_mean_size": 3.0, "mean_absolute_difference_in_changes_between_members_as_percent_of_their_mean_size": 1.4}, "B2GP-PLYP-D3(BJ) against ωB97M-V": {"on_each_member's_sign": {"agree": 3, "disagree": 0}, "on_each_pair's_order": {"agree": 3, "disagree": 0}, "mean_difference": 0.01, "mean_absolute_difference_as_percent_of_the_mean_size": 1.9, "mean_absolute_difference_in_changes_between_members_as_percent_of_their_mean_size": 11.4}}}, {"quantity": "the threshold at 0 K of dissociative ionisation, in eV", "methods_and_checks": ["A threshold is the least energy that an electron has to bring for the parts at rest, with no barrier or resonance calculated, and a negative one means that the step gives out energy. Single points in PySCF, in a triple-zeta basis with diffuse functions (quadruple zeta for CCSD(T)), on ωB97X-D3(BJ) structures, with a shared spin–orbit shift and, unless the value is vertical, zero-point energy. A member may never have been made. Each ion has the lowest form that any start reached. Other isomers weren't searched for, and may lie lower. The check that follows covers only the members that are marked as within it. On 16 measured thresholds of dissociative ionisation (of halomethanes, three hydrides and three carbonyls), ωB97M-V is off by a mean of 0.25 eV (2.1%), which passes the limit of 3% that was set beforehand, as do its trends."], "members": [{"member": "e⁻ + ScH(NEtMe)2 → Sc(NEtMe)2⁺ (rearranged) + H + 2 e⁻ (X = H)", "note": "Sc(NEtMe)2⁺ has 2 new Sc–C contacts at a bonding distance (2.62 Å). So this value isn't comparable with an intact ion's.", "ωB97M-V": 8.04, "PBE0-D3(BJ)": 7.85, "r²SCAN-D4": 7.85, "B2GP-PLYP-D3(BJ)": 7.88}, {"member": "e⁻ + Sc(NH2)(NEtMe)2 → Sc(NEtMe)2⁺ (rearranged) + NH2 + 2 e⁻ (X = NH2, amido)", "note": "Sc(NEtMe)2⁺ has 2 new Sc–C contacts at a bonding distance (2.62 Å). So this value isn't comparable with an intact ion's.", "ωB97M-V": 9.18, "PBE0-D3(BJ)": 9.0, "r²SCAN-D4": 8.92, "B2GP-PLYP-D3(BJ)": 9.12}, {"member": "e⁻ + Sc(NEtMe)2(OH) → Sc(NEtMe)2⁺ (rearranged) + OH + 2 e⁻ (X = OH, hydroxo)", "note": "Sc(NEtMe)2⁺ has 2 new Sc–C contacts at a bonding distance (2.62 Å). So this value isn't comparable with an intact ion's.", "ωB97M-V": 10.38, "PBE0-D3(BJ)": 10.18, "r²SCAN-D4": 10.18, "B2GP-PLYP-D3(BJ)": 10.36}], "agreement": {"margin": 0.05, "all methods": {"on_each_member's_sign": {"agree": 3, "disagree": 0}, "on_each_pair's_order": {"agree": 3, "disagree": 0}}, "PBE0-D3(BJ) against ωB97M-V": {"on_each_member's_sign": {"agree": 3, "disagree": 0}, "on_each_pair's_order": {"agree": 3, "disagree": 0}, "mean_difference": -0.19, "mean_absolute_difference_as_percent_of_the_mean_size": 2.1, "mean_absolute_difference_in_changes_between_members_as_percent_of_their_mean_size": 0.9}, "r²SCAN-D4 against ωB97M-V": {"on_each_member's_sign": {"agree": 3, "disagree": 0}, "on_each_pair's_order": {"agree": 3, "disagree": 0}, "mean_difference": -0.217, "mean_absolute_difference_as_percent_of_the_mean_size": 2.4, "mean_absolute_difference_in_changes_between_members_as_percent_of_their_mean_size": 3.0}, "B2GP-PLYP-D3(BJ) against ωB97M-V": {"on_each_member's_sign": {"agree": 3, "disagree": 0}, "on_each_pair's_order": {"agree": 3, "disagree": 0}, "mean_difference": -0.08, "mean_absolute_difference_as_percent_of_the_mean_size": 0.9, "mean_absolute_difference_in_changes_between_members_as_percent_of_their_mean_size": 6.0}}}, {"quantity": "the threshold at 0 K of dissociative attachment, with the electron on what remains, in eV", "methods_and_checks": ["A threshold is the least energy that an electron has to bring for the parts at rest, with no barrier or resonance calculated, and a negative one means that the step gives out energy. Single points in PySCF, in a triple-zeta basis with diffuse functions (quadruple zeta for CCSD(T)), on ωB97X-D3(BJ) structures, with a shared spin–orbit shift and, unless the value is vertical, zero-point energy. A member may never have been made. Each ion has the lowest form that any start reached. Other isomers weren't searched for, and may lie lower. Thresholds of attachment aren't checked against measurements."], "members": [{"member": "e⁻ + ScH(NEtMe)2 → Sc(NEtMe)2⁻ + H (X = H)", "ωB97M-V": 2.64, "PBE0-D3(BJ)": 2.55, "r²SCAN-D4": 2.55, "B2GP-PLYP-D3(BJ)": 2.55}, {"member": "e⁻ + Sc(NH2)(NEtMe)2 → Sc(NEtMe)2⁻ + NH2 (X = NH2, amido)", "ωB97M-V": 3.78, "PBE0-D3(BJ)": 3.71, "r²SCAN-D4": 3.62, "B2GP-PLYP-D3(BJ)": 3.79}, {"member": "e⁻ + Sc(NEtMe)2(OH) → Sc(NEtMe)2⁻ + OH (X = OH, hydroxo)", "ωB97M-V": 4.99, "PBE0-D3(BJ)": 4.89, "r²SCAN-D4": 4.88, "B2GP-PLYP-D3(BJ)": 5.03}], "agreement": {"margin": 0.05, "all methods": {"on_each_member's_sign": {"agree": 3, "disagree": 0}, "on_each_pair's_order": {"agree": 3, "disagree": 0}}, "PBE0-D3(BJ) against ωB97M-V": {"on_each_member's_sign": {"agree": 3, "disagree": 0}, "on_each_pair's_order": {"agree": 3, "disagree": 0}, "mean_difference": -0.0867, "mean_absolute_difference_as_percent_of_the_mean_size": 2.3, "mean_absolute_difference_in_changes_between_members_as_percent_of_their_mean_size": 1.3}, "r²SCAN-D4 against ωB97M-V": {"on_each_member's_sign": {"agree": 3, "disagree": 0}, "on_each_pair's_order": {"agree": 3, "disagree": 0}, "mean_difference": -0.12, "mean_absolute_difference_as_percent_of_the_mean_size": 3.2, "mean_absolute_difference_in_changes_between_members_as_percent_of_their_mean_size": 3.0}, "B2GP-PLYP-D3(BJ) against ωB97M-V": {"on_each_member's_sign": {"agree": 3, "disagree": 0}, "on_each_pair's_order": {"agree": 3, "disagree": 0}, "mean_difference": -0.0133, "mean_absolute_difference_as_percent_of_the_mean_size": 1.2, "mean_absolute_difference_in_changes_between_members_as_percent_of_their_mean_size": 5.5}}}]}